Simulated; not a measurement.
{"formula": "CuGeF6", "space_group": "P2_1/c", "property": "effective masses", "method": {"name": "r²SCAN without spin–orbit coupling or phonons, as the bare bands' conductivity masses, averaged over each edge's carriers at 300 K", "program": "The DFT code and BoltzTraP2 26.3.1"}, "notes": ["A carrier's mass is the harmonic mean over directions.", "The distance to the next band is the least at one k-point, among the states within 0.1 eV of the edge.", "A density-of-states mass is that of one band with both spins which would hold as many carriers.", "The moments are held in their order, which a real crystal may have lost at 300 K. Another order, even of nearly the same energy, can halve or double a heavy mass.", "The calculated cell is nearly 2 copies of a smaller one. That folds the bands, so the next band can be the same one, brought from another wavevector.", "The remaining notes are on the crystal's structure and ground state.", "r²SCAN can choose the wrong magnetic order, or give one to a crystal that really has none."], "caution": "Some of these results are doubtful; see the notes after them.", "structure": {"cell": {"a": 4.851, "b": 8.288, "c": 9.094, "beta": 95.29}, "sites": [["Cu", "4e", 0.2482, 0.0751, 0.2503], ["Ge", "4e", 0.2504, 0.7498, 0.4996], ["F", "4e", 0.0712, 0.2402, 0.1227], ["F", "4e", 0.1025, 0.6038, 0.1085], ["F", "4e", 0.1161, 0.5922, 0.6148], ["F", "4e", 0.3835, 0.592, 0.8841], ["F", "4e", 0.3973, 0.6037, 0.3902], ["F", "4e", 0.4286, 0.2402, 0.3787]], "relaxed_in": "r²SCAN", "starting_structure": "a calculated one from the Alexandria database"}, "values": {"electron_mass_mₑ": 12, "electron_masses_by_direction_mₑ": {"along [101]": 5.8, "along b": 21, "at 23° from a": 26}, "electron_density_of_states_mass_mₑ": 8.1, "effective_density_of_conduction_states_at_300_K_per_cm3": 5.8e+20, "distance_to_the_next_conduction_band_of_its_spin_eV": 0.0, "distance_to_the_conduction_bottom_of_the_other_spin_eV": 2.82, "hole_mass_mₑ": 13, "hole_masses_by_direction_mₑ": {"at 5° from [10−1]": 6.1, "along b": 20, "at 22° from the normal to the bc plane": 40}, "hole_density_of_states_mass_mₑ": 6.9, "effective_density_of_valence_states_at_300_K_per_cm3": 4.6e+20, "distance_to_the_next_valence_band_of_its_spin_eV": 0.0, "distance_to_the_valence_top_of_the_other_spin_eV": 0.83}, "ground_state": {"method": "r²SCAN", "program": "dft", "energy_above_hull_meV_per_atom": 11, "magnetic_order": "ferromagnetic", "kind_of_order_is_decided_in_this_method": false}, "notes_on_the_results": {"notes": ["The gap of these bands, 1.16 eV, is well under HSE06's, 4.61, but HSE06 can overstate the gaps of such compounds, so either may be the nearer.", "The remaining notes are on the crystal's structure and ground state.", "The crystal's structure is within 0.1 Å of space group C2/c.", "The crystal's relaxation began in space group P-31c with 16 atoms in the primitive cell, and didn't keep that symmetry.", "The crystal lies 11 meV per atom above another structure of this formula, one built by analogy with a form of CuSnF₆, in space group P-1.", "The magnetic order is undecided, since the lowest states are too close to rank with confidence.", "The gap depends on the order: in r²SCAN and on the same k-points, another state, with opposed spins and no net moment, has a gap that is 0.11 eV wider.", "Without a U, the gap in r²SCAN of a compound with moments on an open d shell can be several times too narrow."], "on_the_method": {"known_error": "We have no test on magnets or on bands as narrow as its electrons' and holes', whose masses depend strongly on the functional, and whose real carriers often hop as small polarons."}}, "run_times": {"this_property": ["r²SCAN single point with band energies, 8 runs (32 atoms, 108 k-points, spin-polarised): from 64 s (bands at 1 k-point) to 3.1 min (bands at 271 k-points) on 16 vCPUs (Intel Xeon), summing to 16 min.", "BoltzTraP2, band interpolation and Boltzmann transport (32 atoms, 8 bands, 451 irreducible k-points): 5 s on 4 vCPUs (AMD EPYC).", "Together these used 4.4 vCPU-hours."]}}